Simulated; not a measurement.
{"formula": "Cs2GeB4S9", "space_group": "C2", "property": "relaxed structure and formation energy", "method": {"name": "r²SCAN+rVV10", "program": "dft"}, "notes": ["A learned potential took the relaxation's first steps, and DFT finished it. No distortion of lower symmetry was looked for, except any that an order of spins or orbitals brings, so the crystal may be unstable against one.", "The hull is built from a list of measured and predicted phases of these elements, in the same method. Most of those were relaxed by a learned potential and then loosely by DFT, which in a few left the potential's cell as it was.", "A label such as Cs1 counts that element's sites, in the structure's order.", "Our list of phases has no other structure of this formula, so none was compared.", "The gap in r²SCAN+rVV10 is typically 20 to 30% too narrow, by our tests."], "structure": {"cell": {"a": 10.941, "b": 12.805, "c": 7.586, "beta": 131.87}, "sites": [["Cs", "2a", 0, 0, 0], ["Cs", "2b", 0, 0.2378, 0.5], ["Ge", "2a", 0, 0.5094, 0], ["B", "4c", 0.0948, 0.713, 0.8224], ["B", "4c", 0.1712, 0.8547, 0.5999], ["S", "2b", 0, 0.9459, 0.5], ["S", "4c", 0.1169, 0.7493, 0.3681], ["S", "4c", 0.153, 0.4286, 0.348], ["S", "4c", 0.1795, 0.5958, 0.0057], ["S", "4c", 0.2339, 0.2796, 0.1137]], "relaxed_in": "r²SCAN+rVV10", "before_relaxation": {"source": "a guess, made by putting other elements into another crystal's structure, and relaxing or resizing it with learned potentials", "space_group": "C2", "cell": {"a": 11.304, "b": 12.685, "c": 8.035, "beta": 133.73}, "sites": [["Cs", "2a", 0, 0, 0], ["Cs", "2b", 0, 0.2459, 0.5], ["Ge", "2a", 0, 0.5079, 0], ["B", "4c", 0.0936, 0.7081, 0.82], ["B", "4c", 0.1703, 0.848, 0.6051], ["S", "2b", 0, 0.9397, 0.5], ["S", "4c", 0.1186, 0.7428, 0.3823], ["S", "4c", 0.1561, 0.4239, 0.3369], ["S", "4c", 0.1803, 0.5966, 0.0187], ["S", "4c", 0.237, 0.2723, 0.1186]]}}, "values": {"formation_energy_eV_per_atom": -0.793, "energy_above_hull_meV_per_atom": 0, "cohesive_energy_eV_per_atom": 4.45, "band_gap_eV": 2.45, "gap_is_direct": false, "least_direct_gap_eV": 2.61, "density_g_per_cm3": 2.81, "volume_Å3_per_atom": 24.73, "magnetic_order": "none", "dimensions_of_bonding": 3, "is_polar": true, "nearest_neighbours_Å": {"B–S": 1.79, "Ge–S": 2.22, "Cs–S": 3.48}, "neighbours": {"Cs1": "10 S at 3.74 to 4.14 Å [2 more S at 4.53 Å]", "Cs2": "9 S at 3.48 to 3.74 Å", "Ge": "4 S (2 at 2.22 and 2 at 2.23 Å) [GeS₄ tetrahedron, angles 102 to 124°]", "B1": "3 S (1 at 1.79, 1 at 1.81 and 1 at 1.82 Å)", "B2": "4 S (1 at 1.88, 2 at 1.93 and 1 at 1.97 Å)", "S1": "2 B at 1.88 Å (103° apart) and 3 Cs (1 at 3.74 and 2 at 3.86 Å)", "S2": "2 B at 1.79 and 1.97 Å (111° apart) and 2 Cs at 3.60 and 3.87 Å", "S3 and S4": "1 B at 1.82 to 1.93 Å, 1 Ge at 2.22 to 2.23 Å (B–S–Ge 109 to 114°) and 2 Cs at 3.48 to 3.83 Å", "S5": "2 B at 1.81 and 1.93 Å (105° apart) and 2 Cs at 3.55 and 4.14 Å"}, "shortest_distances_of_other_pairs_Å": {"Cs–B": 3.97}, "lowest_mixture_of_other_formulas": [{"formula": "CsB3S5", "space_group": "P2_12_12_1", "share_of_atoms": 0.75, "formation_energy_eV_per_atom": -0.771, "structure_is_by_analogy": true}, {"formula": "Cs2Ge2S5", "space_group": "C2/c", "share_of_atoms": 0.188, "formation_energy_eV_per_atom": -0.951, "structure_is_from": "the Materials Project"}, {"formula": "GeS2", "space_group": "I-42d", "share_of_atoms": 0.062, "formation_energy_eV_per_atom": -0.399, "structure_is_from": "the Materials Project"}], "energy_above_that_mixture_meV_per_atom": -11}, "notes_on_the_results": {"notes": ["Through its 4 S, Ge shares corners with 4 B. Through its 3 S, B1 shares corners with 1 Ge and 2 B (B–S–B 105 to 111°). Through its 4 S, B2 shares corners with 1 Ge and 3 B (B–S–B 103 to 111°). That count leaves out Cs.", "The formation energy is relative to bcc Cs, diamond Ge, α-rhombohedral B and orthorhombic S₈.", "No moments survive from a start with parallel spins.", "The band gap is indirect, from Γ to the zone-boundary point k = (0, 1, 0). The least direct gap lies at the zone-boundary point k = (0, 1, 0). Here k is in the reciprocal axes of the conventional cell."], "on_the_method": {"known_error": "On compounds with a large volume per atom in our tests, it missed measured formation enthalpies by 0.06 eV per atom and volumes by 1.7% on average. Its competing phases and elements may have used any of our builds. Put on one zero, their energies agreed within 0.13 meV per atom in nine of ten, but about one magnetic run in fifty ended in another state."}}, "run_times": {"relaxation_and_ground_state": ["The learned potential PET-MAD, first guess at the structure, which DFT may not use (16 atoms): 12 s on 4 vCPUs (Intel Xeon).", "r²SCAN+rVV10 single point, 2 runs (16 atoms): 9 s (3×3×3 k-mesh, spin-polarised) and 13 s (5×5×5 k-mesh) on 16 vCPUs (AMD EPYC).", "r²SCAN+rVV10 relaxation (16 atoms, 3×3×3 k-mesh, 8 steps): 10 s on 16 vCPUs (AMD EPYC).", "r²SCAN+rVV10 single point with band energies, 2 runs (16 atoms, 3×3×3 k-mesh): 10 s (bands at 29 k-points) and 11 s (bands at 77 k-points) on 16 vCPUs (AMD EPYC).", "Together these used 15 vCPU-minutes."]}}